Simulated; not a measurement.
{"formula": "K7CaY2B15O30", "space_group": "R32", "property": "electric field gradients and quadrupole couplings", "method": {"name": "r²SCAN", "program": "dft", "known_error": "In our tests on 74 crystals, 83 quadrupole couplings of various elements lay typically 10% from the measured ones, and within 25% four times in five, though small ones can be far off."}, "notes": ["The gradients are for atoms at rest. Vzz is the tensor's principal value of largest size. A coupling is the size of eQVzz/h, for the isotope's tabulated quadrupole moment Q (Stone, IAEA, INDC(NDS)-0833, 2021). A site's number counts its element's sites in the structure's order.", "The remaining notes are on the crystal's structure and ground state.", "The gap in r²SCAN is typically 20 to 30% too narrow, by our tests."], "values": {"sites": {"K1": {"Vzz_1e21_V_per_m2": 1.17, "asymmetry": 0.0, "isotope": "39K", "quadrupole_coupling_size_MHz": 1.7, "highest_NQR_line_MHz": 0.85}, "K2": {"Vzz_1e21_V_per_m2": -2.81, "asymmetry": 0.05, "isotope": "39K", "quadrupole_coupling_size_MHz": 4.1, "highest_NQR_line_MHz": 2.05}, "K3": {"Vzz_1e21_V_per_m2": -2.02, "asymmetry": 0.32, "isotope": "39K", "quadrupole_coupling_size_MHz": 2.95, "highest_NQR_line_MHz": 1.5}, "Ca": {"Vzz_1e21_V_per_m2": -3.81, "asymmetry": 0.0, "isotope": "43Ca", "quadrupole_coupling_size_MHz": 3.75, "highest_NQR_line_MHz": 0.804}, "Y": {"Vzz_1e21_V_per_m2": -3.06, "asymmetry": 0.0}, "B1": {"Vzz_1e21_V_per_m2": -0.32, "asymmetry": 0.02, "Vzz_axis": "at 52° to its shortest bond (to O)", "isotope": "11B", "quadrupole_coupling_size_MHz": 0.318, "highest_NQR_line_MHz": 0.159}, "B2": {"Vzz_1e21_V_per_m2": 2.57, "asymmetry": 0.47, "Vzz_axis": "at 90° to its shortest bond (to O)", "isotope": "11B", "quadrupole_coupling_size_MHz": 2.52, "highest_NQR_line_MHz": 1.31}, "B3": {"Vzz_1e21_V_per_m2": 2.56, "asymmetry": 0.46, "Vzz_axis": "at 89° to its shortest bond (to O)", "isotope": "11B", "quadrupole_coupling_size_MHz": 2.51, "highest_NQR_line_MHz": 1.3}, "O1": {"Vzz_1e21_V_per_m2": 8.29, "asymmetry": 0.21, "isotope": "17O", "quadrupole_coupling_size_MHz": 5.13, "highest_NQR_line_MHz": 1.53}, "O2": {"Vzz_1e21_V_per_m2": 7.45, "asymmetry": 0.59, "isotope": "17O", "quadrupole_coupling_size_MHz": 4.61, "highest_NQR_line_MHz": 1.31}, "O3": {"Vzz_1e21_V_per_m2": 8.2, "asymmetry": 0.2, "isotope": "17O", "quadrupole_coupling_size_MHz": 5.07, "highest_NQR_line_MHz": 1.51}, "O4": {"Vzz_1e21_V_per_m2": -6.31, "asymmetry": 0.54, "isotope": "17O", "quadrupole_coupling_size_MHz": 3.9, "highest_NQR_line_MHz": 1.11}, "O5": {"Vzz_1e21_V_per_m2": -6.36, "asymmetry": 0.53, "isotope": "17O", "quadrupole_coupling_size_MHz": 3.94, "highest_NQR_line_MHz": 1.13}}}, "structure": {"cell": {"a": 13.296, "c": 14.939}, "sites": [["K", "3a", 0, 0, 0], ["K", "9d", 0.4924, 0, 0], ["K", "9e", 0.4657, 0, 0.5], ["Ca", "3b", 0, 0, 0.5], ["Y", "6c", 0, 0, 0.2785], ["B", "9d", 0.7505, 0, 0], ["B", "18f", 0.0804, 0.5578, 0.2748], ["B", "18f", 0.0963, 0.8687, 0.1382], ["O", "18f", 0.0041, 0.8178, 0.0797], ["O", "18f", 0.0096, 0.4899, 0.204], ["O", "18f", 0.0321, 0.5951, 0.3394], ["O", "18f", 0.0589, 0.1425, 0.6129], ["O", "18f", 0.0578, 0.1628, 0.2027]], "relaxed_in": "r²SCAN", "starting_structure": "a measured one from the Crystallography Open Database"}, "ground_state": {"method": "r²SCAN", "program": "dft", "energy_above_hull_meV_per_atom": 2, "magnetic_order": "none"}, "notes_on_the_results": {"notes": ["By Löwdin's projections, B1's p orbital along the axis of Vzz holds 0.58 electrons, and the two across it 0.59 each on average; B2's p orbital along the axis of Vzz holds 0.55 electrons, and the two across it 0.62 each on average; B3's p orbital along the axis of Vzz holds 0.56 electrons, and the two across it 0.63 each on average. These counts move charge from anions to cations, so they compare only between sites with like neighbours, and to about 0.03 electron. In our tests an imbalance of under 0.2 electron followed the gradient poorly."]}, "run_times": {"this_property": ["r²SCAN single point with electric field gradients (55 atoms, 54 k-points): 25 s on 16 vCPUs (AMD EPYC).", "r²SCAN single point (55 atoms, 54 k-points): 38 s on 16 vCPUs (AMD EPYC).", "Together these used 17 vCPU-minutes."]}}